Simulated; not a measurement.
{"formula": "Ba3(SeO3)2Br2", "space_group": "C2/c", "property": "electric field gradients and quadrupole couplings", "method": {"name": "r²SCAN", "program": "dft", "known_error": "In our tests on 74 crystals, 83 quadrupole couplings of various elements lay typically 10% from the measured ones, and within 25% four times in five, though small ones can be far off."}, "notes": ["The gradients are for atoms at rest. Vzz is the tensor's principal value of largest size. A coupling is the size of eQVzz/h, for the isotope's tabulated quadrupole moment Q (Stone, IAEA, INDC(NDS)-0833, 2021). A site's number counts its element's sites in the structure's order.", "The remaining notes are on the crystal's structure and ground state.", "The gap in r²SCAN is typically 20 to 30% too narrow, by our tests."], "caution": "Some of these results are doubtful; see the notes after them.", "values": {"sites": {"Ba1": {"Vzz_1e21_V_per_m2": 14.6, "asymmetry": 0.3, "isotope": "137Ba", "quadrupole_coupling_size_MHz": 83.3, "highest_NQR_line_MHz": 42.3}, "Ba2": {"Vzz_1e21_V_per_m2": -8.57, "asymmetry": 0.36, "isotope": "137Ba", "quadrupole_coupling_size_MHz": 48.9, "highest_NQR_line_MHz": 25.0}, "Se": {"Vzz_1e21_V_per_m2": -35.3, "asymmetry": 0.14}, "Br": {"Vzz_1e21_V_per_m2": -3.94, "asymmetry": 0.96, "Vzz_axis": "at 51° to its shortest bond (to Ba)", "isotope": "79Br", "quadrupole_coupling_size_MHz": 29.4, "highest_NQR_line_MHz": 16.8}, "O1": {"Vzz_1e21_V_per_m2": 13.9, "asymmetry": 0.27, "isotope": "17O", "quadrupole_coupling_size_MHz": 8.61, "highest_NQR_line_MHz": 2.55}, "O2": {"Vzz_1e21_V_per_m2": 13.4, "asymmetry": 0.1, "isotope": "17O", "quadrupole_coupling_size_MHz": 8.3, "highest_NQR_line_MHz": 2.49}, "O3": {"Vzz_1e21_V_per_m2": 13.5, "asymmetry": 0.06, "isotope": "17O", "quadrupole_coupling_size_MHz": 8.33, "highest_NQR_line_MHz": 2.5}}}, "structure": {"cell": {"a": 13.892, "b": 5.88, "c": 14.194, "beta": 92.6}, "sites": [["Ba", "4e", 0, 0.0296, 0.25], ["Ba", "8f", 0.2062, 0.4994, 0.8576], ["Se", "8f", 0.1026, 0.5003, 0.1233], ["Br", "8f", 0.1463, 0.0039, 0.9469], ["O", "8f", 0.0149, 0.4702, 0.3571], ["O", "8f", 0.1382, 0.2707, 0.6917], ["O", "8f", 0.1517, 0.2826, 0.1917]], "relaxed_in": "r²SCAN", "starting_structure": "a guess, made by putting other elements into another crystal's structure, and relaxing or resizing it with learned potentials"}, "ground_state": {"method": "r²SCAN", "program": "dft", "energy_above_hull_meV_per_atom": 0, "magnetic_order": "none"}, "notes_on_the_results": {"notes": ["By Löwdin's projections, Br's p orbital along the axis of Vzz holds 1.86 electrons, and the two across it 1.81 each on average. These counts move charge from anions to cations, so they compare only between sites with like neighbours, and to about 0.03 electron. In our tests an imbalance of under 0.2 electron followed the gradient poorly.", "Where the asymmetry is near 1, Vzz's sign and axis say little."]}, "run_times": {"this_property": ["r²SCAN single point with electric field gradients (26 atoms, 80 k-points): 20 s on 16 vCPUs (Intel Xeon).", "r²SCAN single point (26 atoms, 80 k-points): 45 s on 16 vCPUs (Intel Xeon).", "Together these used 17 vCPU-minutes."]}}